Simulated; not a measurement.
{"formula": "PbGeO3", "space_group": "Pm-3m", "property": "band gap under pressure", "method": {"name": "r²SCAN, from cells of slightly less and more volume with the shape and atoms relaxed, at 0 K", "program": "dft", "known_error": "In our tests of r²SCAN on nine mostly stiff crystals without moments, the gap's dE/d ln V was on average 1.0 eV from the measured one and its dE/dP 7 meV per GPa, though a soft crystal's error per GPa can be many times that."}, "notes": ["The slopes leave out spin–orbit coupling, which can change them.", "The remaining notes are on the crystal's structure and ground state.", "A real form can lie above another if it is made at high pressure or temperature. DFT can also misrank two forms, as r²SCAN puts rutile above anatase, and hcp Co above bcc."], "caution": "The crystal's structure or ground state is in some doubt; see the notes after the results.", "values": {"gap_slope_with_pressure_meV_per_GPa": 43.5, "gap_slope_with_log_volume_eV": -8.37, "least_direct_gap_slope_with_log_volume_eV": -14.9, "hydrostatic_bulk_modulus_GPa": 193}, "measured": ["Measured: bulk modulus 196 GPa (powder, Birch-Murnaghan fit to diamond-anvil-cell P-V data)."], "structure": {"cell": {"a": 3.84}, "sites": [["Pb", "1a", 0, 0, 0], ["Ge", "1b", 0.5, 0.5, 0.5], ["O", "3c", 0, 0.5, 0.5]], "relaxed_in": "r²SCAN", "starting_structure": "a calculated one from the Materials Project"}, "ground_state": {"method": "r²SCAN", "program": "dft", "energy_above_hull_meV_per_atom": 177, "band_gap_eV": 0.15, "band_gap_with_spin_orbit_eV": 0.13, "magnetic_order": "none"}, "notes_on_the_results": {"notes": ["With 1% less and more volume (steps of 0.01 in ln V), and the shape and atoms relaxed, the pressure changes by +1.98 and −1.87 GPa, which is a bulk modulus of 193 GPa.", "The r²SCAN gap changes by +85 meV when squeezed and by −83 meV when stretched, so dE/d ln V is −8.37 eV and dE/dP is 43.5 meV per GPa.", "The least direct gap changes by +150 meV when squeezed and by −147 meV when stretched, so its dE/d ln V is −14.86 eV and its dE/dP is 77.2 meV per GPa.", "The remaining notes are on the crystal's structure and ground state.", "The crystal lies 177 meV per atom above another structure of this formula, a measured one (COD 2209159) in space group R-3.", "In r²SCAN, a gap as narrow as this crystal's is often half the real one, or less."]}, "run_times": {"this_property": ["r²SCAN relaxation in a fixed cell, 3 runs (5 atoms, 686 k-points, 1 step): 4 to 5 s each on 4 vCPUs (Intel Xeon), summing to 14 s.", "r²SCAN single point with band energies, 2 runs (5 atoms, 500 k-points, bands at 86 k-points): 6 s each on 4 vCPUs (Intel Xeon).", "Together these used 1.7 vCPU-minutes."]}}